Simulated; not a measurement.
{"formula": "La2Ir3Ge", "space_group": "R-3m", "property": "orbital make-up of the electronic states", "method": {"name": "r²SCAN, with Löwdin's projections of the states", "program": "our DFT code", "known_error": "In our tests on 61 crystals, our DFT code and VASP agreed within 0.05 eV on a centre and 1 point on a share nine times in ten, but another choice of orbitals often changes a share by 10 to 60% of itself, and typically moves a centre by 0.1 eV, or by 0.3 for an early metal's d and 0.7 for a metal's p."}, "notes": ["Our DFT code projects the states on free atoms' orbitals, made orthogonal by Löwdin's method, and our own script averages over energy, so counts and shares are approximate.", "A shell's centre is the mean energy of the middle 80% of its filled states, over all its element's atoms, and its marks are the means around their 10% and 90% points. Its count includes its share of the bonds, so a formally empty shell has one too.", "Energies are from the Fermi level, and states are counted down to −12 eV, or −17 for La 5d, Ge 4s and Ge 4p. A shell may have gaps between its marks, so its centre is a mean and needn't be a level. Weight in a distant band can pull a mark far out, and the centre too.", "Densities of states are of both spins, and are converged to about 5%, except beside narrow peaks and in dips. Those at the Fermi level are averaged over about 0.1 eV, so beside a steep edge they take in its tail.", "The rest of the states lies in shells that aren't named, such as most elements' outer s, or in no orbital, as between the atoms. Most metals' empty p shells aren't projected on, so their neighbours' counts and shares take in part of that weight.", "The d shell of La is wide enough to take in part of the neighbours' states, so its weight in the filled states and at the Fermi level can be too high.", "The f shell of La is empty in the free atom, so its count is mixed in from other states, and its weight in the filled states and at the Fermi level depends much on the projection.", "These states are calculated without spin–orbit coupling, which would split Ir 5d."], "values": {"filled_shells": {"La 5d": {"electrons_per_atom": 2.2, "centre_eV": -3.07, "lower_mark_eV": -6.6, "upper_mark_eV": -0.6}, "La 4f": {"electrons_per_atom": 0.3, "centre_eV": -2.08, "lower_mark_eV": -4.3, "upper_mark_eV": -0.4}, "Ir 5d": {"electrons_per_atom": 8.0, "centre_eV": -2.68, "lower_mark_eV": -4.6, "upper_mark_eV": -1.0}, "Ge 4s": {"electrons_per_atom": 1.3, "centre_eV": -9.59, "lower_mark_eV": -10.4, "upper_mark_eV": -4.5}, "Ge 4p": {"electrons_per_atom": 2.8, "centre_eV": -3.98, "lower_mark_eV": -6.3, "upper_mark_eV": -1.1}}, "states_at_the_fermi_level_per_eV_per_atom": 0.58, "mean_states_per_eV_per_atom_in_ranges_from_the_fermi_level": {"−1.5 to 0 eV": 0.82, "−0.3 to 0 eV": 0.58, "0 to 0.3 eV": 0.51, "0 to 1.5 eV": 0.52}, "shares_at_the_fermi_level_percent": {"Ir 5d": 36, "La 5d": 31, "Ge 4p": 8, "La 4f": 5, "Ge 4s": 2, "the rest": 18}, "states_at_the_fermi_level_per_eV_per_atom_of_its_element": {"La 5d": 0.54, "La 4f": 0.093, "Ir 5d": 0.42, "Ge 4s": 0.072, "Ge 4p": 0.27}}, "structure": {"cell": {"a": 5.693, "c": 12.267}, "sites": [["La", "6c", 0, 0, 0.3739], ["Ir", "9d", 0.5, 0, 0.5], ["Ge", "3a", 0, 0, 0]], "relaxed_in": "r²SCAN", "starting_structure": "a calculated one from the Alexandria database"}, "ground_state": {"method": "r²SCAN", "program": "our DFT code", "energy_above_hull_meV_per_atom": 67, "magnetic_order": "none"}, "notes_on_the_results": {"notes": ["Within 1.5 eV of the Fermi level the density of states, per eV and atom and averaged over about 0.1 eV, is highest (1.31) at −1.30 eV. Within 1.5 eV of the Fermi level it is lowest (0.39) at +0.95 eV."]}, "run_times": {"this_property": ["Our DFT code, r²SCAN single point with density of states (6 atoms, 8×8×8 k-mesh, 14×14×14 k-mesh for the density of states): 14 s on 16 vCPUs (AMD EPYC)."]}}